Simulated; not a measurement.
{"subject": "Diffusion of Si in place of Ni, with one Ni vacancy, along the coincidence interface of NiAl(110) with O-terminated α-quartz SiO2(0001)", "series": ["Vacancies, alone or with a guest, diffusing along the coincidence interface of NiAl(110) with O-terminated α-quartz SiO2(0001), in which the moving element changes", "Diffusion of Si in place of Ni, with one Ni vacancy, along interfaces of NiAl (CsCl type), in which the liner or cap changes"], "method": "Plane-wave PAW r²SCAN, at a cutoff of 540 eV, with no spin–orbit coupling, zero-point energy, tunnelling or entropy. The periodic cell has 320 sites and one defect, 8.6 Å from its images. Its size is fixed, as are the atoms at its second interface, 12.1 Å away through the NiAl and 10.9 Å on the other side. The perfect crystal's cell has 128 sites, and meshes that are about as dense. A learned potential proposed the defect's forms and the hops between them, some of several atoms at once, from 4.5 Å into the NiAl, where heights are negative, to 1.0 Å beyond the interface. The guest wasn't tried on the sites of the SiO2 or inside that, where it may lie lower. An optimiser of ours then relaxed on r²SCAN's forces the forms that might be lowest, and the forms and saddles of the lowest routes, aiming at 0.03 eV/Å, on 2 k-points and with a Gaussian smearing of 0.25 eV. Those runs had no spin. It passed by those of the host's hops that the potential, corrected by the case's DFT results, put about 0.3 eV or more under their route's top. For some lesser hop it found only a path that stays under the route's top, and no saddle. Hops in which atoms pass from site to site in a ring round the cell, or that take an antisite about half its width from the rest of the defect, were left out. Each relaxed hop was traced from end to end, in steps that move no atom by more than about 1 Å, so a short one may have no points but its ends and its top. No frequencies were calculated. Each energy is a single point on 14 k-points, with a search for lower electronic states, extrapolated from a smearing of 0.15 eV. There the program solves a few k-points and interpolates to the rest, and the search's trials take a coarser mesh. The other methods are such single points on r²SCAN's deciding structures, on 14 k-points, scaled to their own volume of NiAl: PBEsol (510 eV, lengths × 0.9993) and RPBE (510 eV, lengths × 1.0186). Lengths, charges and moments are r²SCAN's. A route is a chain of hops that carries Si on without end, at least partly along the named direction, and its migration barrier is its highest point over that defect's lowest form. A guest and its vacancy or extra atom travel together, within about half the cell's width, so routes on which they part are left out. Of the host's atoms only Ni was sent from site to site, so forms and routes with antisites weren't sought, though any that turned up count. They could raise or lower the barrier. Each migration barrier counts from the lowest state in its own cell, so where the interface binds the mover it can have a higher one than the crystal and still carry more.", "known_errors": "In random cases without a gap, a second search, twice as hard and on another potential, changed the easiest direction's value by 0.03 eV on average (2% of the mean value), and by over 0.1 eV in 4 of 32, and the other direction's by 0.02 eV on average (1% of the mean value), and by over 0.1 eV in 3 of 32. In tests, mostly of metals' grain boundaries, a new search in a cell of about twice the area changed the easiest direction's value by 0.15 eV on average (8% of the mean value), and by over 0.1 eV in 7 of 12, and the other direction's by 0.13 eV on average (6% of the mean value), and by over 0.1 eV in 3 of 11. One ordered boundary or interface at 0 K isn't a real one, which is more disordered and has many routes. ", "lab_check": "This sort missed its lab check, of activation energies along wires' interfaces. Differences between liners or caps were off by 0.39 eV, or 128% of their measured size. Real liners and caps are often amorphous, and ours are crystals.", "clean_interface": {"method": "r²SCAN", "surface_cells_of_wire_and_partner": [15, 8], "angle_between_their_shortest_lattice_vectors_deg": 30.0, "wire_strain_percent": 0, "partner_principal_strains_percent": [2.9, 0.8], "wire_thickness_A": 12.1, "partner_thickness_A": 10.9, "wire_atoms_in_a_full_layer": 30, "wire_atoms_added_at_the_interface": 4, "wires_outer_layers": [{"atoms": 5, "spacing_from_the_partners_first_layer_A": 0.46}, {"atoms": 29, "spacing_from_the_partners_first_layer_A": 2.39}], "pairs_across_the_interface": {"Al-O": {"shortest_A": 1.72, "within_2.24_A": {"pairs_per_nm2": 14.4, "mean_A": 1.88}}, "Al-Si": {"shortest_A": 2.82}, "Ni-O": {"shortest_A": 2.18, "within_2.28_A": {"pairs_per_nm2": 1.1, "mean_A": 2.21}}, "Ni-Si": {"shortest_A": 3.21}}, "work_of_separation_J_m2": 5.68, "parted_face": "The faces keep the interface's own arrangement or number of atoms, so they aren't both perfect.", "work_of_adhesion_against_a_perfect_face_J_m2": 5.0, "work_of_parting_one_layer_within_the_wire_J_m2": 3.37, "bonds_that_the_partners_bare_face_formed_A": {"O-O": [1.44, 1.61, 1.61, 1.61, 1.61, 1.62, 1.62]}, "partner": "Every layer of it has distorted, by 0.31 to 1.19 Å.", "found_by": "learned potentials' searches over translations and the number of the wire's formula units, with the lowest forms relaxed in r²SCAN. The orientation and termination were chosen, and the interface was kept sharp.", "antisites": "The clean interface already has Ni on sites of the crystal's Al (1.3 to 1.6 Å from the plane). Sites here are named by their atoms in the clean cell. So a guest or vacancy in such an atom's place is really on the other sublattice, and its binding includes that antisite's removal, while the other element in its place restores the crystal's order."}, "doubts": ["Some of these results are doubtful; see the notes after them."], "in_the_perfect_crystal": [{"defect": "Si in place of Ni, with one Ni vacancy", "searched": {"PET-MAD": {"starts": 20, "forms": 7, "paths": 30}, "r²SCAN": {"forms": 6, "paths": 3, "further_tops_looked_at": 1}}, "forms": [{"form": "A", "Si": {"neighbours_A": {"Ni": [2.33, 2.38, 2.38, 2.41, 2.41, 2.44], "Al": [2.57, 2.73, 2.73, 2.86, 2.92]}, "next_atom_beyond_those_A": 3.11, "Voronoi_volume_A3": 12.3, "from_the_nearest_Ni_site_A": 2.32}, "antisites": ["Al on Ni, 4.0 Å from the empty site", "Si on Al, 2.5 Å from the empty site"], "element_of_the_empty_site": "Ni", "emptiest_Ni_site_before_it_was_emptied": {"neighbours_A": {"Al": [2.48, 2.48, 2.48, 2.48, 2.48, 2.48, 2.48, 2.48], "Ni": [2.86, 2.86, 2.86, 2.86, 2.86, 2.86]}, "next_atom_beyond_those_A": 4.05, "Voronoi_volume_A3": 11.7}, "nearest_atom_to_that_site_now_A": 0.08, "Si_to_that_A": 2.65, "host_atoms_well_off_their_sites": 1, "over_the_lowest_form_eV": {"r²SCAN": 0.0}}, {"form": "B", "Si": {"neighbours_A": {"Al": [2.56, 2.56, 2.57, 2.57, 2.58, 2.58, 2.6, 2.6], "Ni": [2.77, 2.77, 2.78, 2.8, 2.9, 2.9]}, "next_atom_beyond_those_A": 4.0, "Voronoi_volume_A3": 12.6, "from_the_nearest_Ni_site_A": 0.06, "Bader_charge_e": -1.73}, "emptiest_Ni_site_before_it_was_emptied": {"neighbours_A": {"Al": [2.48, 2.48, 2.48, 2.48, 2.48, 2.48, 2.48, 2.48], "Ni": [2.86, 2.86, 2.86, 2.86, 2.86, 2.86]}, "next_atom_beyond_those_A": 4.05, "Voronoi_volume_A3": 11.7}, "nearest_atom_to_that_site_now_A": 2.36, "Si_to_that_A": 3.99, "over_the_lowest_form_eV": {"r²SCAN": 0.19}}, {"form": "C", "Si": {"neighbours_A": {"Ni": [2.32, 2.38, 2.38, 2.38, 2.38, 2.39], "Al": [2.61, 2.75, 2.82, 2.82]}, "next_atom_beyond_those_A": 2.98, "Voronoi_volume_A3": 12.3, "from_the_nearest_Ni_site_A": 2.34, "Bader_charge_e": -0.17}, "antisites": ["Al on Ni, 2.9 Å from the empty site", "Si on Al, 2.5 Å from the empty site"], "element_of_the_empty_site": "Ni", "emptiest_Ni_site_before_it_was_emptied": {"neighbours_A": {"Al": [2.48, 2.48, 2.48, 2.48, 2.48, 2.48, 2.48, 2.48], "Ni": [2.86, 2.86, 2.86, 2.86, 2.86, 2.86]}, "next_atom_beyond_those_A": 4.05, "Voronoi_volume_A3": 11.7}, "nearest_atom_to_that_site_now_A": 0.06, "Si_to_that_A": 2.63, "host_atoms_well_off_their_sites": 1, "over_the_lowest_form_eV": {"r²SCAN": 0.26}}], "main_hops": [{"hop": 1, "between_forms": ["B", "A"], "atoms_that_move_A": [["Si", 2.31], ["Al", 2.29]], "Si_at_the_top": {"neighbours_A": {"Ni": [2.33, 2.43, 2.43, 2.95, 2.98], "Al": [2.46, 2.46, 2.46, 2.57, 2.8, 2.91, 2.91]}, "next_atom_beyond_those_A": 3.35, "Voronoi_volume_A3": 12.9}, "top_over_its_two_ends_eV": {"r²SCAN": [0.95, 1.14]}, "top_over_the_lowest_form_eV": {"r²SCAN": 1.14}}, {"hop": 2, "between_forms": ["A", "C"], "atoms_that_move_A": [["Ni", 2.85]], "Ni_at_the_top": {"neighbours_A": {"Si": [2.08], "Al": [2.26, 2.3, 2.5], "Ni": [2.71]}, "next_atom_beyond_those_A": 2.74, "Voronoi_volume_A3": 14.8}, "top_over_its_two_ends_eV": {"r²SCAN": [2.17, 1.92]}, "top_over_the_lowest_form_eV": {"r²SCAN": 2.17}}], "lowest_route_in_any_direction": {"hops_in_a_repeat": 14, "repeat_A": 5.73, "highest_hop": 2, "migration_barrier_eV": {"r²SCAN": 2.17, "PBEsol": 2.05, "RPBE": 1.81}}}], "at_the_interface": [{"defect": "Si in place of Ni, with one Ni vacancy", "searched": {"PET-MAD": {"starts": 292, "forms": 314, "paths": 424}, "r²SCAN": {"forms": 62, "paths": 32, "further_tops_looked_at": 17}}, "forms": [{"form": "A", "Si": {"height_A": -1.65, "neighbours_A": {"Ni": [2.31, 2.31, 2.34, 2.37, 2.39], "Al": [2.64, 2.81, 2.84, 2.96, 2.99]}, "next_atom_beyond_those_A": 3.37, "Voronoi_volume_A3": 15.3, "from_the_nearest_Ni_site_A": 0.08}, "emptiest_Ni_site_before_it_was_emptied": {"height_A": -1.39, "neighbours_A": {"O": [2.24], "Al": [2.38, 2.42, 2.42, 2.52, 2.64, 2.71], "Ni": [2.67, 2.75]}, "next_atom_beyond_those_A": 2.9, "Voronoi_volume_A3": 13.5}, "nearest_atom_to_that_site_now_A": 2.34, "Si_to_that_A": 4.76, "host_atoms_well_off_their_sites": 1, "over_the_lowest_form_eV": {"r²SCAN": 0.0}}, {"form": "B", "Si": {"height_A": -1.66, "neighbours_A": {"Ni": [2.31, 2.32, 2.32, 2.34], "Al": [2.62, 2.72, 2.73, 2.91, 2.97]}, "next_atom_beyond_those_A": 3.35, "Voronoi_volume_A3": 17.2, "from_the_nearest_Ni_site_A": 0.15}, "emptiest_Ni_site_before_it_was_emptied": {"height_A": -1.55, "neighbours_A": {"Al": [2.29, 2.31, 2.48, 2.52, 2.61], "Ni": [2.48, 2.59, 2.74]}, "next_atom_beyond_those_A": 2.88, "Voronoi_volume_A3": 14.7}, "nearest_atom_to_that_site_now_A": 2.13, "Si_to_that_A": 2.63, "host_atoms_well_off_their_sites": 1, "over_the_lowest_form_eV": {"r²SCAN": 0.04}}, {"form": "C", "Si": {"height_A": -1.62, "neighbours_A": {"Ni": [2.28, 2.32, 2.33, 2.37, 2.38]}, "next_atom_beyond_those_A": 2.66, "Voronoi_volume_A3": 15.1, "from_the_nearest_Ni_site_A": 0.16}, "emptiest_Ni_site_before_it_was_emptied": {"height_A": -1.39, "neighbours_A": {"O": [2.24], "Al": [2.38, 2.42, 2.42, 2.52, 2.64, 2.71], "Ni": [2.67, 2.75]}, "next_atom_beyond_those_A": 2.9, "Voronoi_volume_A3": 13.5}, "nearest_atom_to_that_site_now_A": 2.31, "Si_to_that_A": 4.67, "host_atoms_well_off_their_sites": 3, "over_the_lowest_form_eV": {"r²SCAN": 0.05}}, {"form": "D", "Si": {"height_A": -1.37, "neighbours_A": {"Ni": [2.26, 2.57, 2.86], "Al": [2.44, 2.58, 2.64, 2.67, 2.79], "O": [2.91]}, "next_atom_beyond_those_A": 3.07, "Voronoi_volume_A3": 16.7, "from_the_nearest_Ni_site_A": 0.37}, "emptiest_Ni_site_before_it_was_emptied": {"height_A": -1.39, "neighbours_A": {"O": [2.24], "Al": [2.38, 2.42, 2.42, 2.52, 2.64, 2.71], "Ni": [2.67, 2.75]}, "next_atom_beyond_those_A": 2.9, "Voronoi_volume_A3": 13.5}, "nearest_atom_to_that_site_now_A": 2.32, "Si_to_that_A": 3.2, "host_atoms_well_off_their_sites": 1, "over_the_lowest_form_eV": {"r²SCAN": 1.4}}, {"form": "E", "Si": {"height_A": -1.37, "neighbours_A": {"Ni": [2.38, 2.76], "Al": [2.47, 2.5, 2.52, 2.55, 2.84], "O": [2.65]}, "next_atom_beyond_those_A": 3.07, "Voronoi_volume_A3": 16.0, "from_the_nearest_Ni_site_A": 0.07}, "emptiest_Ni_site_before_it_was_emptied": {"height_A": -1.55, "neighbours_A": {"Al": [2.29, 2.31, 2.48, 2.52, 2.61], "Ni": [2.48, 2.59, 2.74]}, "next_atom_beyond_those_A": 2.88, "Voronoi_volume_A3": 14.7}, "nearest_atom_to_that_site_now_A": 2.14, "Si_to_that_A": 2.86, "host_atoms_well_off_their_sites": 1, "over_the_lowest_form_eV": {"r²SCAN": 1.64}}, {"form": "F", "Si": {"height_A": -1.74, "neighbours_A": {"Ni": [2.31, 2.32, 2.35, 2.47], "Al": [2.5, 2.59, 2.59, 2.65]}, "next_atom_beyond_those_A": 3.07, "Voronoi_volume_A3": 14.2, "from_the_nearest_Ni_site_A": 2.08}, "emptiest_Ni_site_before_it_was_emptied": {"height_A": -1.47, "neighbours_A": {"Al": [2.34, 2.34, 2.47, 2.51, 2.55], "Ni": [2.46, 2.66, 2.78, 2.89]}, "next_atom_beyond_those_A": 2.94, "Voronoi_volume_A3": 13.8}, "nearest_atom_to_that_site_now_A": 1.66, "Si_to_that_A": 2.66, "host_atoms_well_off_their_sites": 1, "over_the_lowest_form_eV": {"r²SCAN": 1.82}}, {"form": "G", "Si": {"height_A": -1.39, "neighbours_A": {"Ni": [2.35, 2.37], "Al": [2.53, 2.54, 2.54, 2.66, 2.67], "O": [2.72]}, "next_atom_beyond_those_A": 2.99, "Voronoi_volume_A3": 15.4, "from_the_nearest_Ni_site_A": 0.31}, "emptiest_Ni_site_before_it_was_emptied": {"height_A": -3.24, "neighbours_A": {"Al": [2.45, 2.47, 2.48, 2.48, 2.52, 2.53, 2.55, 2.55], "Ni": [2.67, 2.7, 2.83, 2.87, 2.9, 2.99]}, "next_atom_beyond_those_A": 3.94, "Voronoi_volume_A3": 11.8}, "nearest_atom_to_that_site_now_A": 2.35, "Si_to_that_A": 2.84, "host_atoms_well_off_their_sites": 1, "over_the_lowest_form_eV": {"r²SCAN": 2.31}}, {"form": "H", "Si": {"height_A": -1.41, "neighbours_A": {"Ni": [2.35, 2.64], "Al": [2.47, 2.52, 2.54, 2.65, 2.66, 2.67], "O": [2.88, 3.03]}, "next_atom_beyond_those_A": 3.61, "Voronoi_volume_A3": 15.5, "from_the_nearest_Ni_site_A": 0.28}, "emptiest_Ni_site_before_it_was_emptied": {"height_A": -3.21, "neighbours_A": {"Al": [2.44, 2.45, 2.48, 2.53, 2.55, 2.56, 2.63, 2.66], "Ni": [2.69, 2.72, 2.75, 2.79, 2.92]}, "next_atom_beyond_those_A": 3.18, "Voronoi_volume_A3": 12.1}, "nearest_atom_to_that_site_now_A": 2.35, "Si_to_that_A": 2.71, "over_the_lowest_form_eV": {"r²SCAN": 2.76}}, {"form": "I", "Si": {"height_A": -2.9, "neighbours_A": {"Ni": [2.32, 2.36, 2.53], "Al": [2.57, 2.58, 2.63, 2.64, 2.65, 2.68, 2.75, 2.87]}, "next_atom_beyond_those_A": 3.23, "Voronoi_volume_A3": 12.9, "from_the_nearest_Ni_site_A": 0.32}, "emptiest_Ni_site_before_it_was_emptied": {"height_A": -3.35, "neighbours_A": {"Al": [2.4, 2.43, 2.45, 2.46, 2.49, 2.55, 2.56, 2.69], "Ni": [2.74, 2.78, 2.82, 2.82, 2.83, 3.01]}, "next_atom_beyond_those_A": 3.88, "Voronoi_volume_A3": 11.8}, "nearest_atom_to_that_site_now_A": 2.18, "Si_to_that_A": 2.99, "over_the_lowest_form_eV": {"r²SCAN": 3.15}}], "main_hops": [{"hop": 1, "between_forms": ["one that isn't listed", "one that isn't listed"], "atoms_that_move_A": [["Ni", 3.08]], "Ni_at_the_top": {"height_A": -1.2, "neighbours_A": {"O": [2.13], "Al": [2.26, 2.29, 2.42]}, "next_atom_beyond_those_A": 2.89, "Voronoi_volume_A3": 18.0}, "top_over_the_lowest_form_eV": {"r²SCAN": 3.1}}, {"hop": 2, "between_forms": ["D", "E"], "atoms_that_move_A": [["Si", 3.17]], "Si_at_the_top": {"height_A": -1.36, "neighbours_A": {"Al": [2.3, 2.33, 2.58], "Ni": [2.4, 2.75], "O": [2.81]}, "next_atom_beyond_those_A": 3.07, "Voronoi_volume_A3": 19.5}, "top_over_its_two_ends_eV": {"r²SCAN": [1.77, 1.53]}, "top_over_the_lowest_form_eV": {"r²SCAN": 3.18}}, {"hop": 3, "between_forms": ["F", "I"], "atoms_that_move_A": [["Ni", 2.65], ["Si", 2.03], ["Al", 1.87]], "Si_at_the_top": {"height_A": -2.65, "neighbours_A": {"Ni": [2.24, 2.28]}, "next_atom_beyond_those_A": 2.51, "Voronoi_volume_A3": 14.3}, "top_over_its_two_ends_eV": {"r²SCAN": [2.11, 0.78]}, "top_over_the_lowest_form_eV": {"r²SCAN": 3.93}}, {"hop": 4, "between_forms": ["G", "one that isn't listed"], "atoms_that_move_A": [["Ni", 2.79], ["O", 0.87]], "Ni_at_the_top": {"height_A": -2.02, "neighbours_A": {"Al": [2.2, 2.22, 2.29, 2.47], "Ni": [2.71]}, "next_atom_beyond_those_A": 2.83, "Voronoi_volume_A3": 16.6}, "top_over_the_lowest_form_eV": {"r²SCAN": 4.03}}, {"hop": 5, "between_forms": ["one that isn't listed", "one that isn't listed"], "atoms_that_move_A": [["Ni", 2.71]], "Ni_at_the_top": {"height_A": -1.75, "neighbours_A": {"Al": [2.32, 2.34, 2.49, 2.49], "Si": [2.47], "Ni": [2.59]}, "next_atom_beyond_those_A": 2.99, "Voronoi_volume_A3": 17.4}, "top_over_the_lowest_form_eV": {"r²SCAN": 4.05}}, {"hop": 6, "between_forms": ["one that isn't listed", "one that isn't listed"], "atoms_that_move_A": [["Ni", 3.59]], "Ni_at_the_top": {"height_A": -1.34, "neighbours_A": {"Si": [2.19], "Al": [2.43, 2.52, 2.8, 2.85], "Ni": [2.48, 2.49], "O": [2.56]}, "next_atom_beyond_those_A": 2.9, "Voronoi_volume_A3": 14.5}, "top_over_the_lowest_form_eV": {"r²SCAN": 4.06}}, {"hop": 7, "between_forms": ["H", "G"], "atoms_that_move_A": [["Ni", 3.84], ["Al", 0.93]], "Ni_at_the_top": {"height_A": -2.01, "neighbours_A": {"Si": [2.17], "Al": [2.2, 2.28, 2.37, 2.4]}, "next_atom_beyond_those_A": 2.69, "Voronoi_volume_A3": 13.4}, "top_over_its_two_ends_eV": {"r²SCAN": [1.31, 1.76]}, "top_over_the_lowest_form_eV": {"r²SCAN": 4.07}}], "lowest_route_along_[001]": {"hops_in_a_repeat": 17, "repeat_A": {"[001]": 8.59, "[1-10]": 0.0}, "highest_hop": 2, "migration_barrier_eV": {"r²SCAN": 3.18, "PBEsol": 3.04, "RPBE": 2.7}}, "lowest_route_along_[1-10]": {"hops_in_a_repeat": 37, "repeat_A": {"[001]": 8.59, "[1-10]": 20.25}, "highest_hop": 7, "migration_barrier_eV": {"r²SCAN": 4.07, "PBEsol": 3.89, "RPBE": 3.67}}}], "result": {"in the perfect crystal": {"migration_barrier_eV": {"r²SCAN": 2.17, "PBEsol": 2.05, "RPBE": 1.81}}, "along [001]": {"migration_barrier_eV": {"r²SCAN": 3.18, "PBEsol": 3.04, "RPBE": 2.7}}, "along [1-10]": {"migration_barrier_eV": {"r²SCAN": 4.07, "PBEsol": 3.89, "RPBE": 3.67}}, "segregation_energy_eV_negative_if_bound": {"r²SCAN": -4.07, "PBEsol": -3.78, "RPBE": -3.71}, "easiest_top_over_the_lowest_state_in_the_perfect_crystal_eV": {"r²SCAN": -0.89, "PBEsol": -0.74, "RPBE": -1.02}, "easiest_direction_less_the_perfect_crystal_eV": {"r²SCAN": 1.0, "PBEsol": 0.99, "RPBE": 0.88}, "agreement": "The methods agree on the sign. In r²SCAN, PBEsol and RPBE the migration barrier is higher along the interface. They span 0.12 eV, or 12% of the largest.", "with_the_segregation_energy_counted": {"about": "That difference plus the segregation energy is the change in the activation energy of the flux that this defect carries, while it's dilute and in equilibrium with the perfect crystal. A strongly bound one soon fills its sites, and then gains less. Another defect may carry more.", "easiest_direction_less_the_perfect_crystal_eV": {"r²SCAN": -3.07, "PBEsol": -2.79, "RPBE": -2.83}, "agreement": "The methods agree on the sign. In r²SCAN, PBEsol and RPBE that flux has a lower activation energy along the interface. They span 0.28 eV, or 9% of the largest."}, "log10_rates": {"about": "The common logarithm of (kT/h) exp(−E/kT), per second, with that migration barrier as E. The prefactor is assumed, and entropies and correlation are left out, so it may be off by a few powers of ten. It's for a defect that is already there.", "at_100_C": {"easiest direction": {"r²SCAN": -30.1, "PBEsol": -28.2, "RPBE": -23.6, "spread": 6.5}, "perfect crystal": {"r²SCAN": -16.4, "PBEsol": -14.8, "RPBE": -11.6, "spread": 4.8}}, "at_400_C": {"easiest direction": {"r²SCAN": -10.7, "PBEsol": -9.6, "RPBE": -7.1, "spread": 3.6}, "perfect crystal": {"r²SCAN": -3.1, "PBEsol": -2.2, "RPBE": -0.4, "spread": 2.7}}}}, "structures": {"of": "Si in place of Ni, with one Ni vacancy, at the interface, relaxed in r²SCAN", "cell_A": [[8.5906, 0.0, 0.0], [0.0, 20.2483, 0.0], [-0.2055, -1.1179, 22.9978]], "interface_at_z_A": 11.5, "symbols": "Al Al Al Al Al Al Al Al Al Al Al Al Al Al Al Si Si Si Si Si Si Si Si O O O O O O O O O O O O O O O O Ni Ni Ni Ni Ni Ni Ni Ni Ni Ni Ni Ni Ni Ni Ni Al Al Al Al Al Al Al Al Al Al Al Al Al Al Al Al Al Al Al Al Al Al Al Al Al Al Al Al Al Al Al Al Al Al Al Al Al Al Al Al Al Al Al Al Al Al Al Al Al Al Al Al Al Al Al Al Al Al Al Al Al Al Al Al Al Al Al Al Al Al Al Al Al Al Al O O O O O O O O O O O O O O O O Si Si Si Si Si Si Si Si O O O O O O O O O O O O O O O O Si Si Si Si Si Si Si Si O O O O O O O O O O O O O O O O Si Si Si Si Si Si Si Si O O O O O O O O O O O O O O O O Si Si Si Si Si Si Si Si O O O O O O O O O O O O O O O O Al Al Ni Ni Ni Ni Ni Ni Ni Ni Ni Ni Ni Ni Ni Ni Ni Ni Ni Ni Ni Ni Ni Ni Ni Ni Ni Ni Ni Ni Ni Ni Ni Ni Ni Ni Ni Ni Ni Ni Ni Ni Ni Ni Ni Ni Ni Ni Ni Ni Ni Ni Ni Ni Ni Ni Ni Ni Ni Ni Ni Ni Ni Ni Ni Ni Ni Ni Ni Ni Ni Ni Ni Ni Ni Ni Ni Si", "lowest_form_A": [[0.32, 1.73, 0.01], [-0.1, 4.44, 22.55], [0.33, 8.46, 22.94], [0.19, 12.48, 23.0], [0.07, 16.78, 22.88], [2.83, 0.67, 22.97], [3.29, 5.0, 22.6], [2.36, 9.73, 21.54], [2.89, 12.56, 22.99], [3.01, 16.68, 22.89], [5.64, 0.66, 22.92], [6.07, 5.73, 0.18], [5.98, 9.55, 0.02], [5.87, 12.32, 22.56], [5.81, 16.92, 22.61], [6.15, -0.82, 20.42], [6.05, 14.71, 20.44], [5.92, 9.85, 20.38], [5.83, 4.63, 20.53], [1.69, 17.09, 20.41], [1.72, 12.2, 20.11], [1.8, 7.1, 20.4], [1.35, 2.23, 20.61], [6.41, 18.18, 21.43], [6.56, 13.49, 21.38], [6.09, 8.53, 21.29], [6.87, 3.85, 21.57], [2.34, 15.92, 21.35], [2.2, 10.68, 20.13], [2.33, 6.0, 21.45], [1.42, 0.97, 21.67], [5.23, 15.69, 21.45], [5.42, 11.06, 21.35], [4.89, 5.3, 21.72], [5.48, 0.41, 21.19], [1.46, 12.82, 21.64], [1.16, 8.38, 21.2], [1.01, 3.58, 21.42], [0.73, 17.83, 21.5], [7.41, 20.07, 0.19], [7.31, 3.6, 0.29], [7.67, 7.64, 0.39], [7.73, 11.6, 0.33], [7.57, 15.77, 0.08], [1.77, 19.88, 0.2], [2.13, 4.27, 0.26], [1.57, 7.4, 0.3], [1.76, 11.62, 0.53], [1.49, 14.75, 22.98], [4.41, 19.92, 0.24], [4.51, 3.78, 0.38], [3.17, 9.55, 0.44], [4.38, 11.6, 0.14], [4.62, 15.63, 0.08], [0.36, 3.67, 2.02], [0.37, 7.72, 2.26], [0.28, 11.74, 2.32], [0.32, 15.75, 1.96], [0.27, 19.84, 2.04], [3.12, 3.61, 2.24], [3.2, 7.75, 2.06], [3.26, 11.71, 2.26], [3.17, 15.76, 1.94], [3.12, 19.83, 2.12], [6.0, 3.68, 2.2], [6.0, 7.67, 2.08], [6.05, 11.72, 2.07], [6.06, 15.77, 1.97], [6.0, 19.88, 2.05], [0.31, 5.68, 4.14], [0.28, 9.73, 4.22], [0.3, 13.78, 4.12], [0.28, 17.8, 3.91], [0.29, 1.63, 4.06], [3.16, 5.68, 4.16], [3.21, 9.73, 4.21], [3.2, 13.78, 4.08], [3.17, 17.8, 3.94], [3.14, 1.61, 4.11], [6.03, 5.67, 4.11], [6.06, 9.72, 4.16], [6.03, 13.78, 4.05], [6.04, 17.82, 3.95], [6.03, 1.63, 4.08], [0.31, 7.73, 6.16], [0.3, 11.78, 6.28], [0.33, 15.8, 6.04], [0.29, 19.86, 6.1], [0.31, 3.69, 6.19], [3.2, 7.72, 6.16], [3.19, 11.78, 6.24], [3.14, 15.81, 6.0], [3.13, 19.87, 6.07], [3.12, 3.67, 6.15], [6.02, 7.71, 6.13], [6.04, 11.79, 6.24], [6.04, 15.81, 6.01], [6.05, 19.87, 6.02], [6.06, 3.67, 6.15], [0.28, 9.76, 8.2], [0.36, 13.82, 8.27], [0.35, 17.86, 8.03], [0.3, 1.64, 8.18], [0.28, 5.75, 8.22], [3.19, 9.74, 8.22], [3.17, 13.84, 8.22], [3.11, 17.86, 7.96], [3.14, 1.63, 8.06], [3.15, 5.7, 8.14], [6.06, 9.78, 8.16], [5.93, 13.84, 8.16], [6.04, 17.86, 7.86], [6.04, 1.62, 8.07], [6.08, 5.69, 8.11], [0.24, 11.75, 10.28], [0.34, 15.99, 10.2], [0.08, -0.35, 10.32], [0.39, 3.63, 10.6], [0.93, 8.04, 12.21], [3.27, 11.58, 10.38], [3.38, 16.36, 11.2], [3.34, -0.4, 10.13], [3.24, 3.73, 10.48], [3.13, 7.74, 10.42], [6.0, 11.85, 10.59], [5.96, 17.96, 11.76], [5.62, 1.12, 11.94], [5.98, 3.67, 10.04], [6.1, 7.7, 10.23], [4.39, 17.27, 12.52], [4.42, 12.46, 11.61], [4.96, 6.83, 13.16], [4.45, 1.69, 13.1], [0.08, 15.36, 11.84], [0.45, 9.45, 13.08], [0.64, 4.19, 12.32], [0.21, -0.4, 12.27], [7.08, 17.29, 12.91], [7.64, 11.39, 11.7], [7.06, 5.59, 12.3], [7.1, 1.55, 12.76], [3.18, 14.78, 11.94], [2.75, 7.97, 12.29], [3.64, 4.13, 12.26], [2.66, 19.21, 13.12], [8.14, 16.13, 13.14], [8.14, 10.76, 13.17], [8.34, 5.18, 13.18], [8.24, 0.66, 13.41], [3.9, 13.58, 12.74], [3.81, 7.83, 13.54], [4.02, 3.14, 13.5], [3.87, 18.34, 13.64], [5.2, 19.24, 13.88], [5.17, 14.2, 13.55], [4.42, 9.27, 13.98], [5.3, 4.15, 13.94], [0.9, 17.14, 13.65], [0.39, 11.97, 13.85], [0.62, 6.61, 13.69], [0.81, 1.63, 13.97], [7.6, 15.09, 14.25], [6.79, 10.41, 13.97], [7.79, 4.59, 14.61], [7.62, -0.23, 14.64], [2.93, 12.74, 13.77], [2.97, 7.2, 14.77], [2.95, 3.05, 14.7], [3.31, 17.47, 14.89], [6.15, -0.64, 15.16], [6.16, 14.55, 14.79], [5.71, 9.66, 14.88], [6.31, 4.4, 15.22], [1.72, 17.26, 15.13], [1.75, 12.16, 14.72], [1.45, 6.93, 15.16], [1.75, 2.07, 15.2], [6.18, 18.3, 16.06], [6.33, 13.18, 15.62], [6.3, 8.32, 15.59], [6.22, 3.1, 16.15], [1.44, 15.84, 15.77], [2.03, 10.72, 15.45], [1.41, 5.63, 16.1], [2.27, 0.7, 15.87], [5.55, 15.7, 15.76], [5.29, 10.73, 16.0], [5.83, 5.71, 16.01], [5.45, 0.59, 15.93], [1.48, 13.22, 15.91], [0.92, 8.29, 15.86], [0.98, 2.96, 16.31], [1.16, 18.5, 15.98], [5.82, 16.92, 16.8], [5.74, 12.12, 16.68], [6.06, 7.17, 16.69], [5.69, 1.8, 16.95], [1.52, 14.58, 16.76], [1.54, 9.64, 16.56], [1.25, 4.35, 17.09], [1.74, -0.49, 16.83], [4.48, 17.1, 17.71], [4.39, 12.65, 17.38], [4.77, 7.5, 17.6], [4.29, 2.16, 17.67], [0.21, 14.62, 17.7], [0.36, 10.25, 17.5], [-0.1, 4.63, 17.95], [0.53, 0.04, 17.73], [7.14, 16.64, 17.68], [6.9, 11.89, 17.76], [7.39, 7.05, 17.61], [6.81, 1.37, 18.01], [2.89, 14.74, 17.59], [2.83, 9.24, 17.44], [2.6, 4.2, 18.01], [3.03, -0.94, 17.67], [8.18, 15.83, 18.58], [8.06, 11.11, 18.54], [7.96, 5.98, 18.68], [8.08, 0.72, 18.75], [3.85, 13.74, 18.43], [3.87, 8.54, 18.45], [3.62, 3.16, 18.75], [3.9, 18.33, 18.6], [5.21, 19.07, 19.16], [5.12, 14.41, 19.15], [4.82, 9.61, 19.2], [4.85, 3.88, 19.51], [0.84, 16.72, 19.08], [0.36, 12.26, 19.26], [0.65, 6.57, 19.42], [0.2, 1.94, 19.53], [7.43, 15.34, 19.91], [7.35, 10.17, 19.65], [6.75, 5.64, 19.69], [7.6, -0.41, 19.79], [2.91, 13.11, 19.56], [3.06, 7.69, 19.57], [2.77, 2.32, 19.84], [2.96, 17.92, 19.85], [5.25, 5.38, 12.29], [1.35, 18.46, 12.25], [7.42, 1.66, 2.0], [7.55, 5.67, 2.07], [7.48, 9.68, 2.06], [7.42, 13.75, 1.92], [7.38, 17.83, 1.77], [1.72, 1.58, 2.05], [1.76, 5.72, 2.18], [1.69, 9.74, 2.32], [1.75, 13.72, 2.09], [1.74, 17.78, 1.9], [4.56, 1.62, 2.06], [4.5, 5.69, 2.07], [4.72, 9.73, 2.19], [4.7, 13.74, 1.83], [4.66, 17.8, 1.84], [7.5, 3.65, 4.1], [7.44, 7.68, 4.11], [7.43, 11.77, 4.23], [7.46, 15.78, 3.99], [7.47, 19.85, 4.04], [1.68, 3.66, 4.16], [1.8, 7.72, 4.17], [1.76, 11.75, 4.26], [1.74, 15.78, 3.94], [1.68, 19.83, 4.08], [4.59, 3.65, 4.15], [4.61, 7.68, 4.08], [4.66, 11.75, 4.22], [4.61, 15.8, 3.97], [4.59, 19.83, 4.05], [7.49, 5.7, 6.14], [7.46, 9.74, 6.17], [7.47, 13.8, 6.2], [7.52, 17.81, 5.96], [7.49, 1.65, 6.12], [1.72, 5.73, 6.18], [1.75, 9.76, 6.22], [1.74, 13.77, 6.2], [1.71, 17.83, 5.93], [1.68, 1.64, 6.13], [4.61, 5.66, 6.16], [4.62, 9.75, 6.23], [4.59, 13.81, 6.12], [4.56, 17.86, 5.97], [4.6, 1.67, 6.09], [7.43, 7.75, 8.12], [7.38, 11.88, 8.38], [7.53, 15.84, 8.07], [7.44, 19.88, 8.1], [7.55, 3.68, 8.23], [1.78, 7.76, 8.14], [1.82, 11.82, 8.34], [4.54, 15.85, 7.98], [1.7, 19.88, 8.22], [1.72, 3.69, 8.28], [4.61, 7.72, 8.16], [4.59, 11.78, 8.3], [4.62, 19.86, 8.0], [4.53, 3.67, 8.12], [7.42, 9.66, 10.08], [7.29, 13.96, 9.99], [7.34, 17.84, 9.78], [7.38, 1.7, 10.03], [0.3, 7.69, 10.06], [1.69, 9.79, 10.08], [1.75, 15.83, 8.1], [1.81, 17.86, 10.05], [1.82, 1.65, 10.02], [1.76, 5.71, 10.03], [4.72, 9.69, 10.04], [5.92, 19.82, 10.18], [4.58, 1.69, 9.91], [4.66, 5.75, 9.96], [4.66, 17.75, 9.73], [7.41, 5.64, 10.14], [6.0, 15.87, 9.85]], "top_of_the_easiest_route_A": [[0.32, 1.73, 0.01], [-0.1, 4.44, 22.55], [0.33, 8.46, 22.94], [0.19, 12.48, 23.0], [0.07, 16.78, 22.88], [2.83, 0.67, 22.97], [3.29, 5.0, 22.6], [2.36, 9.73, 21.54], [2.89, 12.56, 22.99], [3.01, 16.68, 22.89], [5.64, 0.66, 22.92], [6.07, 5.73, 0.18], [5.98, 9.55, 0.02], [5.87, 12.32, 22.56], [5.81, 16.92, 22.61], [6.15, -0.82, 20.42], [6.05, 14.71, 20.44], [5.92, 9.85, 20.38], [5.83, 4.63, 20.53], [1.69, 17.09, 20.41], [1.72, 12.2, 20.11], [1.8, 7.1, 20.4], [1.35, 2.23, 20.61], [6.41, 18.18, 21.43], [6.56, 13.49, 21.38], [6.09, 8.53, 21.29], [6.87, 3.85, 21.57], [2.34, 15.92, 21.35], [2.2, 10.68, 20.13], [2.33, 6.0, 21.45], [1.42, 0.97, 21.67], [5.23, 15.69, 21.45], [5.42, 11.06, 21.35], [4.89, 5.3, 21.72], [5.48, 0.41, 21.19], [1.46, 12.82, 21.64], [1.16, 8.38, 21.2], [1.01, 3.58, 21.42], [0.73, 17.83, 21.5], [7.41, 20.07, 0.19], [7.31, 3.6, 0.29], [7.67, 7.64, 0.39], [7.73, 11.6, 0.33], [7.57, 15.77, 0.08], [1.77, 19.88, 0.2], [2.13, 4.27, 0.26], [1.57, 7.4, 0.3], [1.76, 11.62, 0.53], [1.49, 14.75, 22.98], [4.41, 19.92, 0.24], [4.51, 3.78, 0.38], [3.17, 9.55, 0.44], [4.38, 11.6, 0.14], [4.62, 15.63, 0.08], [0.36, 3.68, 2.02], [0.38, 7.74, 2.26], [0.28, 11.75, 2.33], [0.33, 15.76, 1.96], [0.27, 19.85, 2.03], [3.12, 3.63, 2.24], [3.2, 7.76, 2.06], [3.27, 11.72, 2.26], [3.17, 15.77, 1.92], [3.12, 19.85, 2.11], [6.0, 3.7, 2.2], [6.0, 7.68, 2.08], [6.05, 11.73, 2.08], [6.06, 15.79, 1.95], [6.0, 19.89, 2.05], [0.31, 5.71, 4.14], [0.28, 9.77, 4.22], [0.29, 13.81, 4.08], [0.27, 17.83, 3.9], [0.28, 1.66, 4.06], [3.16, 5.71, 4.16], [3.21, 9.76, 4.21], [3.24, 13.8, 4.05], [3.18, 17.83, 3.92], [3.14, 1.64, 4.11], [6.03, 5.7, 4.1], [6.07, 9.75, 4.16], [6.02, 13.81, 4.02], [6.04, 17.86, 3.94], [6.03, 1.66, 4.08], [0.31, 7.76, 6.16], [0.3, 11.82, 6.27], [0.34, 15.87, 5.96], [0.29, 19.9, 6.08], [0.3, 3.72, 6.18], [3.2, 7.76, 6.14], [3.19, 11.82, 6.28], [3.18, 15.86, 5.96], [3.13, 19.92, 6.05], [3.12, 3.7, 6.15], [6.03, 7.74, 6.12], [6.08, 11.85, 6.33], [6.0, 15.87, 6.0], [6.04, 19.92, 6.03], [6.06, 3.7, 6.15], [0.3, 9.76, 8.23], [0.34, 13.98, 7.9], [0.36, 17.89, 7.97], [0.29, 1.66, 8.18], [0.28, 5.77, 8.21], [3.2, 9.81, 8.14], [3.18, 13.86, 8.23], [3.1, 17.91, 7.92], [3.14, 1.66, 8.06], [3.15, 5.71, 8.14], [6.06, 9.82, 8.16], [6.07, 13.95, 8.34], [6.03, 17.88, 7.92], [6.04, 1.63, 8.07], [6.08, 5.69, 8.11], [0.34, 11.13, 10.65], [0.2, 15.94, 10.22], [0.12, -0.33, 10.33], [0.38, 3.59, 10.64], [0.94, 8.03, 12.23], [3.28, 11.5, 10.39], [3.45, 16.28, 11.12], [3.28, -0.38, 10.15], [3.23, 3.68, 10.49], [3.16, 7.58, 10.48], [6.0, 11.46, 10.71], [5.98, 17.73, 11.65], [5.59, 1.06, 11.96], [5.98, 3.64, 10.04], [6.02, 7.58, 10.23], [4.38, 17.21, 12.49], [4.5, 12.36, 11.63], [4.97, 6.8, 13.2], [4.43, 1.67, 13.11], [0.06, 15.52, 11.94], [0.4, 9.35, 13.19], [0.63, 4.16, 12.34], [0.22, -0.42, 12.27], [7.0, 17.34, 13.01], [7.48, 11.14, 11.9], [7.06, 5.58, 12.31], [7.08, 1.5, 12.75], [3.25, 14.69, 11.87], [2.76, 7.92, 12.34], [3.64, 4.11, 12.26], [2.69, 19.19, 13.01], [8.1, 16.21, 13.24], [8.1, 10.66, 13.36], [8.34, 5.17, 13.2], [8.23, 0.63, 13.41], [3.95, 13.52, 12.72], [3.82, 7.8, 13.59], [4.01, 3.13, 13.51], [3.89, 18.33, 13.58], [5.17, 19.29, 13.85], [5.2, 14.18, 13.54], [4.43, 9.25, 14.01], [5.29, 4.13, 13.95], [0.86, 17.22, 13.71], [0.41, 11.91, 13.87], [0.63, 6.58, 13.71], [0.79, 1.61, 13.97], [7.59, 15.12, 14.33], [6.84, 10.39, 14.28], [7.77, 4.59, 14.62], [7.62, -0.25, 14.64], [2.95, 12.7, 13.75], [2.98, 7.18, 14.82], [2.92, 3.05, 14.7], [3.32, 17.52, 14.86], [6.14, -0.68, 15.14], [6.14, 14.52, 14.82], [5.65, 9.61, 15.01], [6.3, 4.35, 15.24], [1.74, 17.29, 15.15], [1.77, 12.13, 14.73], [1.44, 6.91, 15.18], [1.73, 2.06, 15.19], [6.17, 18.22, 15.99], [6.29, 13.12, 15.6], [6.21, 8.24, 15.66], [6.23, 3.03, 16.12], [1.48, 15.85, 15.75], [2.05, 10.71, 15.48], [1.4, 5.62, 16.13], [2.26, 0.69, 15.86], [5.5, 15.63, 15.82], [5.18, 10.67, 16.12], [5.79, 5.63, 16.07], [5.45, 0.52, 15.97], [1.51, 13.22, 15.89], [0.92, 8.27, 15.88], [0.97, 2.95, 16.31], [1.19, 18.49, 16.05], [5.79, 16.89, 16.8], [5.71, 12.08, 16.71], [6.02, 7.08, 16.75], [5.69, 1.76, 16.96], [1.52, 14.58, 16.74], [1.55, 9.62, 16.58], [1.25, 4.33, 17.1], [1.75, -0.47, 16.86], [4.45, 17.12, 17.69], [4.38, 12.67, 17.41], [4.75, 7.42, 17.68], [4.28, 2.15, 17.66], [0.2, 14.65, 17.66], [0.38, 10.24, 17.51], [-0.09, 4.59, 17.98], [0.52, 0.06, 17.74], [7.1, 16.64, 17.7], [6.9, 11.87, 17.75], [7.39, 7.0, 17.61], [6.8, 1.37, 18.04], [2.88, 14.75, 17.61], [2.84, 9.2, 17.45], [2.6, 4.18, 18.01], [3.04, -0.88, 17.71], [8.17, 15.83, 18.57], [8.06, 11.1, 18.54], [7.97, 5.95, 18.69], [8.07, 0.72, 18.76], [3.84, 13.76, 18.45], [3.88, 8.52, 18.47], [3.62, 3.15, 18.75], [3.9, 18.34, 18.61], [5.22, 19.06, 19.15], [5.12, 14.43, 19.15], [4.84, 9.6, 19.18], [4.86, 3.88, 19.5], [0.83, 16.72, 19.08], [0.36, 12.26, 19.25], [0.67, 6.57, 19.41], [0.19, 1.95, 19.54], [7.44, 15.33, 19.9], [7.36, 10.18, 19.67], [6.76, 5.64, 19.71], [7.6, -0.41, 19.8], [2.91, 13.12, 19.58], [3.07, 7.71, 19.61], [2.78, 2.32, 19.85], [2.96, 17.92, 19.85], [5.25, 5.36, 12.3], [1.33, 18.42, 12.23], [7.42, 1.67, 1.99], [7.56, 5.68, 2.07], [7.48, 9.68, 2.05], [7.42, 13.75, 1.9], [7.38, 17.83, 1.77], [1.72, 1.59, 2.05], [1.76, 5.73, 2.18], [1.7, 9.76, 2.32], [1.76, 13.73, 2.09], [1.74, 17.79, 1.9], [4.56, 1.64, 2.06], [4.5, 5.7, 2.07], [4.72, 9.74, 2.19], [4.7, 13.75, 1.81], [4.66, 17.82, 1.83], [7.5, 3.68, 4.1], [7.44, 7.71, 4.1], [7.42, 11.82, 4.26], [7.44, 15.82, 3.96], [7.46, 19.87, 4.05], [1.68, 3.69, 4.16], [1.8, 7.74, 4.16], [1.78, 11.79, 4.26], [1.76, 15.8, 3.92], [1.68, 19.86, 4.07], [4.59, 3.68, 4.16], [4.61, 7.71, 4.07], [4.67, 11.77, 4.26], [4.62, 15.85, 3.93], [4.59, 19.87, 4.04], [7.48, 5.74, 6.15], [7.47, 9.79, 6.19], [7.4, 13.89, 6.08], [7.48, 17.88, 5.95], [7.49, 1.68, 6.12], [1.72, 5.76, 6.18], [1.73, 9.8, 6.22], [1.82, 13.84, 6.07], [1.72, 17.89, 5.89], [1.68, 1.68, 6.13], [4.61, 5.7, 6.15], [4.65, 9.79, 6.21], [4.62, 13.82, 6.17], [4.58, 17.91, 5.96], [4.6, 1.71, 6.1], [7.42, 7.74, 8.12], [7.48, 11.91, 8.63], [7.52, 15.95, 7.91], [7.46, 19.9, 8.1], [7.55, 3.69, 8.22], [1.81, 7.77, 8.12], [1.69, 11.92, 8.45], [1.78, 15.9, 8.01], [1.69, 19.91, 8.18], [1.71, 3.7, 8.26], [4.6, 7.71, 8.13], [4.64, 11.86, 8.34], [4.47, 15.88, 7.99], [4.58, 19.89, 7.99], [4.53, 3.68, 8.12], [7.34, 9.44, 10.03], [7.46, 17.92, 9.76], [7.38, 1.68, 10.04], [0.34, 7.63, 10.06], [1.88, 9.56, 10.05], [1.78, 17.83, 10.01], [1.8, 1.64, 10.01], [1.75, 5.63, 10.03], [4.64, 9.56, 10.0], [6.02, 16.01, 9.79], [5.92, 19.8, 10.15], [4.58, 1.66, 9.91], [4.64, 5.67, 9.96], [4.54, 17.86, 9.71], [7.42, 5.58, 10.14], [8.66, 13.36, 10.13]]}, "notes_on_the_results": {"doubts": ["For Si in place of Ni, with one Ni vacancy, in the perfect crystal: its lowest form has an atom on another element's site, and might come apart. Such forms weren't sought systematically, so other cells may have one that was missed. In r²SCAN, at the relaxations' settings, it lies 0.13 eV under the lowest relaxed form with none, from which its barriers would be that much lower.", "For Si in place of Ni, with one Ni vacancy, in the perfect crystal: its route in any direction passes a form with an atom on another element's site, and such routes weren't sought systematically.", "At the interface a lone Ni vacancy's lowest route passes through antisites in r²SCAN. Those weren't sought systematically beside the guest, so the guest's barrier may be too high, and its values don't compare with that vacancy's."]}, "run_times": ["search for forms and paths on the learned potential PET-MAD, 4 runs (127 to 319 atoms): 22 to 33,210 s each on 16 vCPUs (AMD EPYC 9755, Intel Xeon, Intel Xeon 6975P-C).", "r²SCAN relaxations of forms, paths and saddles in the DFT code, 40 runs (127 to 319 atoms): 10 to 567 s each on one H100.", "force constants on the learned potential PET-MAD, from which DFT's optimiser starts, 31 runs (127 to 319 atoms): 29 to 1,041 s each on 8 vCPUs (AMD EPYC, AMD EPYC 9755, Intel Xeon).", "search for forms and paths on the learned potential PET-MAD, 27 runs (127 to 319 atoms): 2 to 5,291 s each on 8 vCPUs (AMD EPYC, AMD EPYC 9755, Intel Xeon).", "r²SCAN single point, with a search for lower electronic states, in the DFT code, 21 runs (127 to 319 atoms): 35 to 117 s each on one H100.", "PBEsol stresses of the perfect crystal, for its lattice, in the DFT code (2 atoms): 5 s on 16 vCPUs (AMD EPYC).", "PBEsol single point, with a search for lower electronic states, in the DFT code, 7 runs (127 to 319 atoms): 23 to 46 s each on one H100.", "RPBE stresses of the perfect crystal, for its lattice, in the DFT code (2 atoms): 7 s on 16 vCPUs (AMD EPYC).", "RPBE single point, with a search for lower electronic states, in the DFT code, 7 runs (127 to 319 atoms): 22 to 48 s each on one H100.", "r²SCAN single point, with a search for lower electronic states, in the DFT code, 2 runs (128 to 320 atoms): 32 to 96 s each on one H200.", "PBEsol single point, with a search for lower electronic states, in the DFT code, 2 runs (128 to 320 atoms): 19 to 37 s each on one H200.", "RPBE single point, with a search for lower electronic states, in the DFT code, 2 runs (128 to 320 atoms): 20 to 40 s each on one H200.", "r²SCAN relaxations of forms, paths and saddles in the DFT code, 5 runs (127 atoms): 273 to 960 s each on 8 vCPUs (AMD EPYC, AMD EPYC 9755, Intel Xeon 6975P-C, Intel Xeon Platinum 8259CL)."]}